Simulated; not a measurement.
{"material": "amorphous SiO₂/largely crystalline HfO₂ with an oxide layer of 75% Gd and 25% Be", "family": "dipole layers between amorphous silica and largely crystalline hafnia", "design": {"dopant": "Be", "codopant": "Gd", "share": 75}, "added_cations_1e14_per_cm2": {"Be": 1.81, "Gd": 5.44}, "method": "Learned potentials made this structure. NEP89 quenched the two films, and PET-MAD relaxed them, and then, with every mass set to 25 u, melted the middle of the stack at 5000 K, held it at 3200 K for 4.5 ps, cooled it to 1400 K in 9 ps and then to 100 K, and relaxed it. r²SCAN in VASP at 420 eV (PAW, Γ point, dipole correction) then relaxed it for up to 12 steps, towards 0.12 eV/Å. Atoms tagged 0 stayed where the potentials put them, and those tagged 2 moved as one body. A threshold shift is the vacuum step of a blank, which is the same stack with a layer of HfO₂, less this stack's. The learned potential is poor for open 4f shells, so it melted Y in place of Gd, and only the DFT relaxation tells the two apart. There Gd is trivalent, with its 4f electrons held in the core, so their levels are left out of the gap. Our DFT code has no PAW file of Eu, Gd or Yb with 4f in the core, so VASP calculated these cells. The undoped ones are our DFT code's.", "check_against_measurements": "This method missed its check: for six elements, differences between mean shifts were 0.32 V off, where 0.25 was allowed and predicting no change gives 0.44. That supports a large change's direction, and not its size. The other quantities are unchecked. No measured shift was compared for Be. Measured with Gd alone, in other stacks: about −0.35 V from a cap of unknown dose, though +0.11 V without the gate's silicon overlayer (Caraveo-Frescas et al., Applied Physics Letters, 2012).", "limits": "There is no silicon channel, gate metal or fixed charge, and the layer was put at the interface by hand. The potentials have no explicit long-range electrostatics. PET-MAD's energies favour large dipoles more than r²SCAN's do, so it probably exaggerates differences between layers. The slab's free faces can set its gap. The melt's height is fixed by an assumed volume for each oxide, which the added thickness mostly repeats.", "note": "This is one small glass. Its step scatters from glass to glass by 0.6 to 1.2 V, depending on the layer, so only the mean of many is a prediction. A state's shares are of its weight inside VASP's PAW spheres, and another division would give other shares.", "zero_of_the_shifts": "The blank only adds HfO₂ to HfO₂, which should shift nothing, yet its vacuum step lies 0.26 ± 0.05 V from that of the stack with no layer, for an unknown cause. So the zero of these shifts is unsure by about that much, and those from the blank were mostly more negative than the measured ones.", "threshold_shift_of_all_cells_V": {"mean": -0.339, "standard_error": 0.062, "cells": 125, "mean_from_the_stack_with_no_layer": -0.072}, "r2SCAN": {"vacuum_step_hafnia_less_silica_eV": -1.124, "slab_gap_eV": 3.746, "highest_filled_state_shares": {"O": 0.91, "Si": 0.0, "Hf": 0.02, "Be": 0.0, "Gd": 0.06}, "lowest_empty_state_shares": {"O": 0.15, "Si": 0.0, "Hf": 0.85, "Be": 0.0, "Gd": 0.0}, "threshold_shift_V": 0.097, "largest_force_left_eV_per_angstrom": 0.178, "dopants": {"Be": {"effective_coordination_number": 3.38, "oxygen_bond_angstrom": 1.599, "share_of_its_oxygens_on_Si": 0.29, "share_of_its_oxygens_on_Hf": 0.57}, "Gd": {"effective_coordination_number": 4.94, "oxygen_bond_angstrom": 2.284, "share_of_its_oxygens_on_Si": 0.42, "share_of_its_oxygens_on_Hf": 0.62}}, "Si_O_Si_bridges": 43, "oxygens_on_one_Si": 10, "O_O_bonds": 0}, "structure_from_the_learned_potentials": {"cell_angstrom": [10.5, 10.5, 29.0], "elements": "O Si O Si O O O O O O Si O Si O O O O Si O Si O O O Si O O Si O O O O Si Si Si O O Si O Si O O O O O O O Si Si Si O Si O Si Si O Si O O O O Si O Si Si O O O O O O Si O O Hf O O O O O O O Hf O O Hf O O Hf Hf Hf Hf O O O O O Hf O O O O O Hf O Hf Hf Hf O Hf O Hf Hf O O O Hf O Hf Hf O O O O Hf O O O O O O Hf O O Hf O O Hf O O Hf Hf O O O Be Be O Gd O O Gd O Gd O Gd Gd O O Gd O O O O", "tags": "1000110001011011010110111001100111110001110011100010011110000100000001001121121222111222111222112121122121211221121121122122122221122211211222111111111111111111111", "positions_angstrom": [[1.003, 3.068, 10.413], [8.499, 0.38, 6.471], [6.005, 5.307, 8.063], [9.253, 5.872, 7.006], [6.843, 1.957, 12.161], [6.869, 3.576, 9.988], [2.183, 1.842, 8.252], [8.112, 10.235, 7.914], [0.698, 2.908, 6.332], [6.182, 8.975, 9.273], [9.8, 2.844, 7.179], [9.021, 8.088, 13.176], [0.978, 1.879, 9.345], [5.594, 0.103, 7.445], [2.88, 3.561, 12.015], [8.997, 0.586, 11.312], [1.512, 9.627, 7.92], [6.54, 8.412, 10.72], [10.091, 1.973, 8.515], [9.18, 7.492, 9.795], [4.332, 4.156, 9.756], [7.318, 10.379, 5.459], [6.767, 0.914, 9.834], [3.994, 4.481, 11.326], [6.816, 9.683, 11.781], [7.854, 5.862, 6.174], [1.434, 7.113, 6.157], [0.473, 9.315, 11.98], [2.923, 8.221, 9.905], [1.994, 0.681, 5.891], [9.397, 4.352, 7.545], [10.382, 7.804, 12.352], [10.224, 10.16, 10.787], [1.321, 3.048, 12.029], [4.25, 3.169, 16.522], [5.25, 7.728, 11.392], [5.011, 2.874, 6.256], [5.503, 6.865, 5.956], [4.252, 7.87, 5.964], [7.725, 7.36, 10.524], [3.211, 8.354, 12.678], [0.922, 0.475, 10.126], [9.069, 6.907, 8.27], [4.816, 9.271, 5.248], [10.201, 6.922, 10.952], [3.383, 6.002, 11.402], [6.83, 3.548, 11.628], [2.5, 8.381, 8.312], [2.096, 2.129, 6.647], [8.59, 2.023, 6.449], [3.581, 7.6, 11.29], [5.71, 4.23, 5.675], [5.738, 3.947, 8.94], [2.834, 3.211, 15.666], [8.151, 4.255, 12.031], [7.38, 0.696, 11.322], [2.749, 1.712, 15.053], [1.685, 7.072, 7.776], [0.053, 6.23, 6.038], [9.991, 10.393, 6.165], [1.025, 9.971, 6.39], [5.42, 4.242, 12.095], [6.66, 10.376, 8.627], [6.28, 5.552, 6.462], [3.852, 8.416, 7.431], [5.303, 1.534, 5.374], [3.381, 3.003, 6.222], [5.571, 2.79, 7.801], [1.128, 8.597, 5.562], [1.241, 1.593, 12.68], [5.718, 0.02, 5.822], [2.946, 6.941, 5.471], [8.929, 3.564, 16.451], [9.418, 7.126, 14.93], [6.458, 9.202, 21.932], [8.174, 5.283, 20.108], [0.933, 7.899, 19.226], [6.456, 3.956, 21.934], [1.518, 3.294, 16.667], [8.209, 3.63, 23.744], [8.208, 8.881, 23.745], [4.706, 5.07, 22.227], [9.04, 5.372, 14.155], [1.276, 0.365, 20.021], [9.874, 1.078, 19.512], [9.957, 9.204, 21.929], [1.215, 1.187, 23.692], [8.207, 10.318, 22.219], [1.189, 4.255, 18.401], [3.095, 1.196, 19.565], [8.432, 3.991, 18.219], [9.96, 1.229, 21.738], [4.709, 1.187, 23.691], [2.955, 3.957, 21.934], [5.28, 9.259, 16.091], [10.132, 10.477, 17.882], [4.709, 10.317, 22.22], [4.677, 10.4, 20.067], [1.206, 3.627, 23.752], [0.601, 6.092, 15.761], [8.17, 7.711, 19.251], [6.458, 6.48, 21.742], [2.957, 7.733, 23.324], [7.967, 2.213, 19.003], [2.957, 2.48, 23.319], [4.521, 4.053, 18.406], [9.958, 2.483, 23.32], [6.381, 10.427, 18.004], [1.076, 9.1, 17.327], [1.203, 8.88, 23.746], [1.207, 5.068, 22.227], [9.86, 6.721, 19.68], [3.352, 0.259, 17.774], [2.96, 1.234, 21.732], [8.257, 10.454, 20.14], [2.822, 6.853, 19.52], [4.703, 3.628, 23.748], [6.417, 6.463, 19.512], [4.7, 9.087, 18.195], [9.961, 3.952, 21.933], [8.2, 1.19, 23.689], [1.238, 5.451, 20.124], [1.214, 6.44, 23.696], [1.206, 10.32, 22.219], [6.055, 7.523, 17.72], [2.962, 6.483, 21.74], [2.956, 9.208, 21.937], [9.957, 6.479, 21.742], [8.209, 6.439, 23.697], [9.956, 5.436, 18.176], [6.526, 1.03, 19.635], [6.456, 1.23, 21.733], [4.709, 8.877, 23.745], [6.458, 7.731, 23.324], [10.312, 2.975, 19.058], [5.036, 2.335, 19.258], [9.958, 7.736, 23.321], [4.703, 5.243, 20.081], [1.776, 9.184, 15.461], [6.456, 2.482, 23.317], [8.209, 5.069, 22.224], [4.708, 6.437, 23.701], [0.812, 7.117, 13.438], [4.392, 0.04, 13.9], [5.886, 7.574, 16.09], [9.319, 4.685, 12.788], [2.958, 5.439, 18.066], [5.361, 8.682, 13.79], [4.759, 7.043, 15.038], [4.672, 7.746, 19.77], [8.007, 8.938, 17.439], [6.453, 4.811, 18.17], [4.562, 0.827, 15.904], [0.261, 4.028, 12.796], [2.506, 6.718, 14.825], [0.07, 4.128, 15.113], [2.678, 3.076, 19.138], [9.923, 8.205, 16.686], [2.217, 10.43, 13.613], [2.94, 8.136, 17.844], [7.493, 7.764, 15.57], [9.597, 9.065, 9.755], [2.595, 4.475, 14.718]]}, "structure_after_r2SCAN": {"cell_angstrom": [10.5, 10.5, 29.0], "elements": "O Si O Si O O O O O O Si O Si O O O O Si O Si O O O Si O O Si O O O O Si Si Si O O Si O Si O O O O O O O Si Si Si O Si O Si Si O Si O O O O Si O Si Si O O O O O O Si O O Hf O O O O O O O Hf O O Hf O O Hf Hf Hf Hf O O O O O Hf O O O O O Hf O Hf Hf Hf O Hf O Hf Hf O O O Hf O Hf Hf O O O O Hf O O O O O O Hf O O Hf O O Hf O O Hf Hf O O O Be Be O Gd O O Gd O Gd O Gd Gd O O Gd O O O O", "tags": "1000110001011011010110111001100111110001110011100010011110000100000001001121121222111222111222112121122121211221121121122122122221122211211222111111111111111111111", "positions_angstrom": [[1.012, 2.962, 10.47], [8.499, 0.38, 6.471], [6.005, 5.307, 8.063], [9.253, 5.872, 7.006], [6.928, 1.972, 12.133], [6.892, 3.599, 9.976], [2.183, 1.842, 8.252], [8.112, 10.235, 7.914], [0.698, 2.908, 6.332], [6.192, 8.968, 9.256], [9.8, 2.844, 7.179], [9.027, 7.935, 13.177], [0.977, 1.83, 9.348], [5.594, 0.103, 7.445], [2.915, 3.504, 12.013], [9.047, 0.577, 11.331], [1.512, 9.627, 7.92], [6.559, 8.395, 10.693], [10.091, 1.973, 8.515], [9.183, 7.463, 9.794], [4.334, 4.12, 9.757], [7.318, 10.379, 5.459], [6.789, 0.912, 9.832], [4.017, 4.432, 11.329], [6.88, 9.659, 11.74], [7.854, 5.862, 6.174], [1.434, 7.113, 6.157], [0.472, 9.235, 11.984], [2.935, 8.191, 9.91], [1.994, 0.681, 5.891], [9.397, 4.352, 7.545], [10.39, 7.72, 12.332], [10.247, 10.109, 10.805], [1.382, 2.921, 12.071], [4.447, 3.017, 16.564], [5.274, 7.696, 11.353], [5.011, 2.874, 6.256], [5.503, 6.865, 5.956], [4.252, 7.87, 5.964], [7.724, 7.319, 10.511], [3.264, 8.235, 12.714], [0.932, 0.412, 10.107], [9.069, 6.907, 8.27], [4.816, 9.271, 5.248], [10.226, 6.875, 10.912], [3.413, 5.953, 11.412], [6.884, 3.565, 11.616], [2.5, 8.381, 8.312], [2.096, 2.129, 6.647], [8.59, 2.023, 6.449], [3.612, 7.554, 11.287], [5.71, 4.23, 5.675], [5.738, 3.947, 8.94], [3.046, 3.034, 15.686], [8.186, 4.314, 12.024], [7.429, 0.686, 11.307], [2.999, 1.522, 15.102], [1.685, 7.072, 7.776], [0.053, 6.23, 6.038], [9.991, 10.393, 6.165], [1.025, 9.971, 6.39], [5.455, 4.226, 12.086], [6.66, 10.376, 8.627], [6.28, 5.552, 6.462], [3.852, 8.416, 7.431], [5.303, 1.534, 5.374], [3.381, 3.003, 6.222], [5.571, 2.79, 7.801], [1.128, 8.597, 5.562], [1.376, 1.474, 12.747], [5.718, 0.02, 5.822], [2.946, 6.941, 5.471], [9.013, 3.221, 16.476], [9.575, 6.944, 14.909], [6.674, 8.934, 21.934], [8.404, 4.995, 20.124], [1.095, 7.596, 19.222], [6.671, 3.688, 21.935], [1.732, 3.112, 16.693], [8.424, 3.362, 23.746], [8.424, 8.613, 23.747], [4.922, 4.802, 22.229], [9.11, 5.18, 14.259], [1.488, 0.097, 20.038], [10.077, 0.798, 19.542], [10.172, 8.936, 21.93], [1.43, 0.919, 23.694], [8.422, 10.051, 22.22], [1.415, 3.961, 18.47], [3.312, 0.922, 19.588], [8.632, 3.703, 18.256], [10.176, 0.961, 21.739], [4.924, 0.919, 23.693], [3.17, 3.689, 21.936], [5.433, 8.986, 16.16], [10.342, 10.194, 17.92], [4.924, 10.05, 22.221], [4.894, 10.129, 20.085], [1.421, 3.36, 23.754], [0.763, 5.901, 15.688], [8.371, 7.404, 19.285], [6.673, 6.212, 21.744], [3.172, 7.466, 23.325], [8.187, 1.938, 19.054], [3.172, 2.213, 23.321], [4.727, 3.795, 18.458], [10.173, 2.215, 23.322], [6.536, 10.233, 17.993], [1.239, 8.806, 17.348], [1.418, 8.613, 23.748], [1.423, 4.8, 22.228], [10.052, 6.397, 19.681], [3.576, 0.021, 17.807], [3.175, 0.966, 21.733], [8.45, 10.17, 20.135], [3.015, 6.6, 19.542], [4.919, 3.36, 23.749], [6.619, 6.195, 19.526], [4.88, 8.825, 18.214], [10.176, 3.685, 21.935], [8.416, 0.923, 23.691], [1.432, 5.183, 20.147], [1.429, 6.172, 23.697], [1.422, 10.052, 22.22], [6.259, 7.26, 17.753], [3.177, 6.216, 21.741], [3.171, 8.94, 21.939], [10.172, 6.211, 21.744], [8.425, 6.171, 23.699], [10.178, 5.116, 18.161], [6.728, 0.775, 19.65], [6.671, 0.962, 21.735], [4.924, 8.609, 23.747], [6.674, 7.463, 23.326], [10.528, 2.674, 19.058], [5.244, 2.062, 19.26], [10.173, 7.468, 23.323], [4.927, 4.972, 20.113], [1.935, 8.962, 15.501], [6.671, 2.214, 23.319], [8.425, 4.801, 22.226], [4.923, 6.169, 23.703], [0.821, 7.006, 13.407], [4.656, -0.186, 13.986], [6.054, 7.332, 16.131], [9.359, 4.532, 12.871], [3.164, 5.181, 18.133], [5.649, 8.442, 13.847], [4.938, 6.805, 15.049], [4.87, 7.467, 19.776], [8.197, 8.713, 17.502], [6.664, 4.54, 18.22], [4.859, 0.643, 16.0], [0.29, 3.863, 12.846], [2.659, 6.524, 14.699], [0.177, 3.882, 15.176], [2.9, 2.8, 19.178], [10.09, 7.932, 16.693], [2.443, 10.287, 13.685], [3.114, 7.907, 17.903], [7.637, 7.596, 15.561], [9.563, 9.046, 9.775], [2.793, 4.27, 14.709]]}, "run_times": ["melt and quench of 2 cells with the learned potential PET-MAD, 64 runs (163 atoms): 2,070 to 7,181 s each on 4 vCPUs (AMD EPYC, Intel Xeon).", "r²SCAN relaxation in VASP, 127 runs (163 atoms): 736 to 7,932 s each on 16 vCPUs (AMD EPYC, Intel Xeon).", "HSE06 single point in VASP, 4 runs (163 atoms): 1,262 to 3,246 s each on 16 vCPUs (AMD EPYC)."]}